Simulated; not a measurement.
{"formula": "Y8CoIn3", "space_group": "P6_3mc", "property": "surface energy and work function", "of": {"face": "(1 0 -1 1)", "terminations": ["Y, with 2 In at 0.32 Å beneath it as cut", "Co, with YIn at 0.20 Å beneath it as cut"]}, "method": {"name": "r²SCAN on a slab", "program": "dft", "known_error": "In our r²SCAN tests on four faces of Fe and Ni, work functions were 0.25 to 1.0 eV too low, and Fe's mean surface energy matched measurement; other magnets' are untested."}, "notes": ["The surface stress is rough: in our test on one face of a metal, it went from 0.8 to 1.9 N/m with the mesh and the thickness.", "The moments are sizes, for each element's outermost atoms, however deep those lie. Each is within a sphere whose radius is about 0.4 of its atom's shortest bond, so a change in that bond at the face changes the value by that alone.", "The cut breaks 15.2 Y–In (3.08 to 3.83 Å), 11.8 Y–Y (3.33 to 3.74 Å) and 3.4 Y–Co (2.85 Å) bonds per nm², for the two new faces together.", "The slab's two sides differ, so its energy and stress are their means, and any pair of numbers is in the order of the terminations.", "The slab is bare and stoichiometric. A learned potential (PET-OMat) chose its cut and starting positions, from which r²SCAN relaxed it, with its middle held. A reconstruction may have been missed, and no other thickness was tried.", "The remaining notes are on the crystal's structure and ground state.", "r²SCAN can give a metal moments that are too large, or that the real one lacks, and can choose the wrong order."], "caution": "Some of these results are doubtful; see the notes after them.", "structure": {"cell": {"a": 10.382, "c": 7.076}, "sites": [["Y", "2a", 0, 0, 0], ["Y", "2b", "1/3", "2/3", 0.0982], ["Y", "6c", 0.177, 0.823, 0.7787], ["Y", "6c", 0.4647, 0.5353, 0.4868], ["Co", "2b", "1/3", "2/3", 0.7117], ["In", "6c", 0.1636, 0.8364, 0.2383]], "relaxed_in": "r²SCAN", "starting_structure": "a calculated one from the Materials Project", "slab": {"atoms": 96, "thickness_A": 11.1, "surface_cell": {"a": 10.38, "b": 22.88, "gamma": 90.0}}}, "values": {"mean_surface_energy_J_per_m2": 1.2, "work_function_eV": [3.45, 3.47], "mean_tensile_surface_stress_averaged_over_directions_N_per_m": 0.5, "outer_atoms_move_out_from_slab_middle_A": [{"Y": -0.39}, {"Co": -0.88}], "moment_within_spheres_of_topmost_atoms_μB": [{"Co": 1.24}, {"Co": 0.43}], "their_moment_within_spheres_in_the_crystal_μB": [{"Co": 1.18}, {"Co": 1.17}]}, "ground_state": {"method": "r²SCAN", "program": "dft", "energy_above_hull_meV_per_atom": 0, "magnetic_order": "antiferromagnetic"}, "notes_on_the_results": {"notes": ["The slab was started in the crystal's magnetic order, and no other was tried, but the spins of some Co atoms near a face turned over.", "The final run, on a finer mesh than the relaxation's, leaves forces of up to 0.12 eV/Å, so the moves are rough.", "Another cut of this face gives 1.17 J/m², as the mean of its two sides."]}, "run_times": {"this_property": ["The learned potential PET-OMat, first guess at the structure, which DFT may not use (48 atoms): 10 s on 4 vCPUs (AMD EPYC).", "The learned potential PET-OMat, screening and relaxations of candidate slabs, 4 runs (at most 96 atoms): from 66 s (1 face) to 4.0 min (5 faces) on 16 vCPUs (AMD EPYC), summing to 8.3 min.", "r²SCAN relaxation in a fixed cell, 3 runs (96 atoms, spin-polarised, cell with vacuum): from 16 min to 19 min (both of those: 8 k-points, 6 steps) on 32 vCPUs (AMD EPYC), summing to 51 min.", "r²SCAN relaxation in a fixed cell, 2 runs (48 atoms, 16 k-points, spin-polarised, cell with vacuum, 6 steps): 3.6 to 5.3 min each on 16 vCPUs (AMD EPYC).", "r²SCAN single point, 4 runs (spin-polarised): from 7.7 min (96 atoms, 18 k-points, cell with vacuum) to 12 min (96 atoms, 24 k-points, cell with vacuum) on 32 vCPUs (AMD EPYC), summing to 40 min.", "r²SCAN single point, 4 runs (48 atoms, spin-polarised): from 3.4 min (36 k-points, cell with vacuum) to 15 min (216 k-points) on 16 vCPUs (AMD EPYC), summing to 29 min.", "Together these used 61 vCPU-hours.", "These runs were for 5 cuts of its faces together."]}}